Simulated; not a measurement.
{"formula": "Sr2GaSi3", "space_group": "Fmmm", "property": "optical response and colour of a metal", "method": {"name": "r²SCAN", "program": "dft", "known_error": "In our tests on 21 metals, its reflectance near 633 nm missed the measured one by 4 percentage points in the median, but by 19 to 28 in copper, TiN and AuAl₂, and in an earlier test by 38 in VN."}, "notes": ["The spectrum is that of independent particles, without local fields or spin–orbit coupling. The free electrons' damping isn't calculated, but taken as 0.1 eV. The transitions between bands are smeared by 0.1 eV, and their lifetimes, which would smooth peaks and dips, are left out.", "A reflectance is a flat surface's at normal incidence, and the colour is that of its mirror reflection in daylight. They and ε are means over polarisations. The film is free-standing and has that mean ε, and the sunlight is AM1.5G. The sphere is far smaller than the wavelength, and a value for a range is a mean over photon energy. The dip is the lowest clear local minimum from 390 to 750 nm, and its place is only rough.", "The lowest plasmon is taken as the first energy at which ε₁ rises through zero with an ε₂ under 2, or under 5 if that zero is sharp. The strongest peak of energy loss can lie far higher."], "values": {"unscreened_plasma_energy_of_free_electrons_eV": 4.29, "least_unscreened_plasma_energy_over_polarisations_eV": 2.88, "polarisation_of_plasmon_and_onset": "along c", "lowest_plasmon_eV": 1.91, "interband_onset_eV": null, "width_of_clear_window_above_plasmon_eV": 0.0, "reflectance_percent": {"450 nm": 35, "550 nm": 27, "633 nm": 28, "650 nm": 33}, "permittivity_at_633_nm": {"ε1": 0.29, "ε2": 4.2}, "dip_in_reflectance": {"wavelength_nm": 600, "reflectance_percent": 24}, "interband_ε2": {"0.5 eV": 28, "0.75 eV": 30, "1 eV": 35, "1.25 eV": 14, "1.5 eV": 7.3, "2 eV": 3.9, "3 eV": 14, "5 eV": 8.1}, "colour_CIELAB": {"L*": 59, "a*": 5, "b*": -11, "C*": 12}, "sunlight_absorbed_by_an_opaque_piece_percent": 47, "daylight_through_a_10_nm_film_percent": 57, "width_of_hyperbolic_range_eV": 0.0, "absorption_of_a_small_sphere_in_water_um2_per_um3": {"400 to 700 nm": 18, "700 to 1350 nm": 11}, "mean_interband_ε2_from_800_to_2500_nm": 23}, "structure": {"cell": {"a": 8.243, "b": 9.431, "c": 14.284}, "sites": [["Sr", "8f", 0.25, 0.25, 0.25], ["Sr", "8h", 0, 0.2476, 0], ["Ga", "8i", 0, 0, 0.3335], ["Si", "8i", 0, 0, 0.1649], ["Si", "16n", 0.2474, 0, 0.0824]], "relaxed_in": "r²SCAN", "starting_structure": "a calculated one from the Alexandria database"}, "ground_state": {"method": "r²SCAN", "program": "dft", "energy_above_hull_meV_per_atom": 30, "magnetic_order": "none"}, "notes_on_the_results": {"notes": ["The free electrons' plasma energy is 4.29 eV (4.8 along a, 2.9 along b and 4.9 along c). The plasmon is given for light polarised along c, where the crystal conducts best. With the transitions between bands, the lowest plasmon lies at 1.91 eV, where that polarisation's ε₁ rises through zero and ε₂, with the free electrons' part, is 4.1. With such a loss a zero counts only if its width is under a fifth of its energy, and this one's width is 0.35 eV. By axis, the lowest plasmons are: 1.92 eV along a, none under 8 eV (a zero at 0.60 eV is too damped) along b and 1.91 eV along c.", "Up to 8 eV, the mean ε₂ of the transitions between bands has local peaks of 37 at 0.9 eV and 14 at 3.0 eV. For light polarised along c, the ε₂ of the transitions between bands is already over 1 at 0.3 eV, the lowest energy that is looked at, so no onset is given. It is over 1 at the plasmon, so no clear window, in which it would stay under 1, opens there.", "At 633 nm, by axis, ε is 0.83 + 4.2i along a, −1.0 + 4.1i along b and 1.1 + 4.1i along c. Depending on the polarisation, it reflects 25% along a, 35% along b and 24% along c, a contrast of 11 points.", "Between 0.5 and 5 eV, a small sphere of it in water absorbs with its most prominent peak at 1.80 eV, where its cross-section for each volume is 41 μm² per μm³ and ε is −3.1 + 4.6i for the polarisation that absorbs most. By 5 eV that cross-section has risen further, to 53. The sphere's plasmon needs ε₁ near −3.5 and a small ε₂.", "From 3.64 eV to 5.50 eV, ε₁ is negative for one polarisation and positive for another, and that is the widest of several such stretches. But to count as hyperbolic it has to be larger in size than ε₂ in both, and no such range is 0.05 eV wide. Within that stretch it comes nearest at 4.60 eV, where ε is −5.8 + 11i along a, 4.8 + 8.4i along b and −6.3 + 11i along c."]}, "run_times": {"this_property": ["r²SCAN single point with independent-particle optics (12 atoms, 243 k-points, 147 bands, k·p interpolation between the k-points): 2.6 min on 4 vCPUs (Intel Xeon)."]}}